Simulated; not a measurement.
{"formula": "NbS3", "space_group": "P2_1/c", "property": "doping limits", "method": {"name": "r²SCAN+rVV10 supercells of the charged native defects, at one k-point, corrected for their size, and set against HSE06's band edges", "program": "VASP 6.6.1, with our DFT code for the band edges and the permittivity, and pydefect 0.10.1 for the correction", "known_error": "Where two crystals' limits differed by 0.75 eV or more, the one with the lower value had reached the higher measured carrier density in 26 of 26 p-type pairs, mostly against three oxides, and 36 of 47 n-type ones, and in wide gaps the limits can be too hopeful by 0.7 eV or more."}, "notes": ["A limit is the Fermi level at which the first of these native defects costs nothing, and says nothing of whether a dopant dissolves or is shallow."], "caution": "The crystal's structure or ground state is in some doubt; see the notes after the results.", "values": {"host_band_gap_eV": 1.1, "p_type_limit_above_valence_band_eV": 0.18, "n_type_limit_below_conduction_band_eV": -0.79, "growth_for_these_limits": "the best for each doping"}, "structure": {"cell": {"a": 6.755, "b": 4.995, "c": 18.222, "beta": 90.07}, "sites": [["Nb", "4e", 0.0973, 0.1346, 0.1723], ["Nb", "4e", 0.3508, 0.6351, 0.3231], ["S", "4e", 0.1144, 0.6348, 0.2184], ["S", "4e", 0.1328, 0.0729, 0.9184], ["S", "4e", 0.1324, 0.6701, 0.9219], ["S", "4e", 0.3661, 0.135, 0.272], ["S", "4e", 0.3763, 0.1646, 0.5928], ["S", "4e", 0.3772, 0.5673, 0.5937]], "relaxed_in": "r²SCAN+rVV10", "starting_structure": "a calculated one from the Open Quantum Materials Database"}, "ground_state": {"method": "r²SCAN+rVV10", "program": "our DFT code", "energy_above_hull_meV_per_atom": 21, "magnetic_order": "none"}, "notes_on_the_results": {"notes": ["The limits are from vacancies of Nb and S; the vacancy of a whole S₂ group; interstitial Nb and S; the antisites Nb on S and S on Nb. Of the sites of S, only three were calculated. Net charges are in brackets, with any spin. The elements' usual charges are no guide here, so each is taken with its electrons paired at growing charges of both signs, up to one that is too great for it, and beyond 4 only as far as its ions' full charges lead. Unpaired electrons are tried where one of those states has a level for them. A listed state needn't be the defect's stable one anywhere in the gap, and at a high charge may include carriers that the host traps beside it. A defect that rebuilds its bonds in a way that wasn't calculated may cost less, which would make a limit too hopeful. No group was calculated as an interstitial. The supercell has 128 atoms, and its images lie 12.1 Å apart. There, at one mean-value k-point, away from Γ, VASP relaxed 146 defect structures with PBEsol, and then, with r²SCAN+rVV10, each defect's best at each charge that it held. A relaxation stops, often at its first step in the second functional, once it is predicted to gain under 4 meV more in the first or 8 meV in the second, and that gain is counted. One that runs out of steps may have up to 50 meV left. The size correction (after Kumagai and Oba) uses a static permittivity of 6.5 to 13.2 by axis.", "Aligned by the mean electrostatic potential, HSE06's valence-band top lies 0.36 eV below r²SCAN+rVV10's, and its conduction-band bottom 0.28 eV above r²SCAN+rVV10's, whose gap is 0.46 eV with the supercell's settings. The chemical potentials are bounded by the crystal's competing phases, calculated in our DFT code with r²SCAN+rVV10 at 0 K. Any lower form of its own formula is ignored.", "p-type limit: 0.18 eV, counted from the valence-band top into the gap. With the Fermi level there, the Nb vacancy (3+) and the S vacancy (4+) cost nothing. By HSE06's edges that is too near the edge to tell whether p-type doping is hindered. This is in the growth that favours p-type doping most, with chemical potentials, counted from the elements at 0 K, of −3.62 eV for Nb and −0.06 eV for S.", "In that growth, with the Fermi level at the valence-band top, the formation energies, in the order in which the donors would pin it, are −0.55 eV for the Nb vacancy (3+), −0.74 eV for the S vacancy (4+), 0.03 eV for the S vacancy (2+, spin 1), 0.11 eV for the Nb vacancy (2+, spin 1/2), 0.23 eV for interstitial S (4+), 1.27 eV for Nb on S (7+), 0.79 eV for S on Nb (4+, spin 1/2), 0.77 eV for S on Nb (3+), 1.57 eV for Nb on S (5+), 1.74 eV for the S₂ vacancy (4+), 2.62 eV for interstitial Nb (6+, spin 1/2), 0.54 eV for the S vacancy (+, spin 1/2), 2.80 eV for interstitial Nb (5+, spin 1), 0.68 eV for the Nb vacancy (+), 2.77 eV for interstitial Nb (4+, spin 1/2), 2.35 eV for the S₂ vacancy (3+, spin 1/2), 1.63 eV for interstitial S (2+), 3.31 eV for Nb on S (4+, spin 1/2), 3.24 eV for Nb on S (3+), 3.75 eV for interstitial Nb (3+), 3.59 eV for the S₂ vacancy (2+), 1.95 eV for S on Nb (+), 2.24 eV for interstitial S (+, spin 1/2), 3.15 eV for the S₂ vacancy (+, spin 1/2), 3.40 eV for Nb on S (+) and 4.37 eV for interstitial Nb (+). Where a defect costs more at a greater charge, by these energies it never takes that charge with the Fermi level in the gap. For a lower form of interstitial Nb (+), a lower form of interstitial Nb (3+) and a lower form of interstitial Nb (5+, spin 1) there is only a rough estimate from PBEsol, by which each would pin the Fermi level later. Around the Nb vacancy (3+), its 8 nearest S (at first 2.49 to 2.67 Å away) move by up to 0.2 Å outwards and 0.2 Å inwards, and its nearest Nb (at first 3.03 Å away) moves about 0.1 Å outwards.", "n-type limit: −0.79 eV, counted from the conduction-band bottom into the gap, and so inside the band. Only with the Fermi level there would the Nb vacancy (−, spin 1) cost nothing. This is in the growth that favours n-type doping most, with chemical potentials, counted from the elements at 0 K, of −3.41 eV for Nb and −0.13 eV for S, in equilibrium with solid NbS₂ from the Materials Project.", "In that growth, with the Fermi level at the conduction-band bottom, the formation energies, in the order in which the acceptors would pin it, are 0.79 eV for the Nb vacancy (−, spin 1), 1.96 eV for interstitial S (2−), 2.99 eV for Nb on S (3−), 1.99 eV for S on Nb (2−, spin 1/2), 2.11 eV for the Nb vacancy (2−, spin 1/2), 3.22 eV for S on Nb (3−), 2.85 eV for Nb on S (2−, spin 1/2), 4.88 eV for interstitial Nb (3−), 2.07 eV for interstitial S (−, spin 1/2), 4.42 eV for interstitial Nb (2−, spin 1/2), 2.37 eV for S on Nb (−), 3.39 eV for Nb on S (−) and 4.19 eV for interstitial Nb (−). Where a defect costs more at a greater charge, by these energies it never takes that charge with the Fermi level in the gap. Around the Nb vacancy (−, spin 1), its 8 nearest S (at first 2.45 to 2.64 Å away) move by up to 0.1 Å outwards and 0.1 Å inwards.", "Nb on S (8+), the Nb vacancy (3−), the S vacancy (2−), the S vacancy (−), the S₂ vacancy (2−), the S₂ vacancy (−), interstitial S (4−), interstitial S (3−), S on Nb (5−) and S on Nb (4−) are left out, since each doesn't hold that charge here, and gives electrons to the conduction band or to distant atoms. Whether a defect holds a charge was tested only in PBEsol or r²SCAN, so a state that is left out might be held with the Fermi level between r²SCAN's band edge and HSE06's. The n-type limit lies beyond r²SCAN's own band edge, so such a state could pin the Fermi level sooner. A hole or an electron in a wide orbital that is made of a band's own states is taken to move with that band's edge from r²SCAN to HSE06. The formation energies above include that change, which is 0.72 eV for the S₂ vacancy (2+), 0.36 eV for interstitial S (+, spin 1/2), 0.36 eV for Nb on S (4+, spin 1/2), 0.36 eV for S on Nb (4+, spin 1/2), 1.41 eV for the Nb vacancy (2−, spin 1/2), 0.57 eV for interstitial Nb (3−), 0.28 eV for interstitial Nb (2−, spin 1/2) and 1.13 eV for S on Nb (3−). Far inside a band, a charge state that wasn't calculated can form first. So may one that the defect doesn't hold at the band's edge. Such a limit can therefore be too hopeful, by up to about 1 eV.", "The remaining notes are on the crystal's structure and ground state.", "The crystal lies 21 meV per atom above another structure of this formula, one from the Materials Project in space group P2_1/m.", "In r²SCAN+rVV10, a gap as narrow as this crystal's is often half the real one, or less."]}, "run_times": {"this_property": ["Our DFT code, r²SCAN single point (32 atoms, 16 k-points): 17 s on 4 vCPUs (AMD EPYC).", "Our DFT code, r²SCAN single point (32 atoms, 60 k-points): 17 s on 16 vCPUs (AMD EPYC).", "Our DFT code, r²SCAN single point with band energies, 3 runs (32 atoms, 40 k-points): from 16 s (bands at 9 k-points) to 35 s (bands at 97 k-points) on 16 vCPUs (AMD EPYC), summing to 74 s.", "Our DFT code, HSE06 single point with band energies (32 atoms, 24 k-points, bands at 2 k-points): 5.5 min on 32 vCPUs (AMD EPYC).", "Our DFT code, r²SCAN single point with band energies (32 atoms, 36 k-points, bands at 4 k-points): 10 s on 16 vCPUs (AMD EPYC).", "Our DFT code, r²SCAN DFPT Γ-point phonons, permittivity and Born charges with their ground state (32 atoms, 60 k-points, further k-points of its own for the field's response): 9.7 min on 16 vCPUs (AMD EPYC).", "pydefect, finite-size charge corrections, 189 runs: 2 to 5 s each on 4 vCPUs, summing to 8.7 min.", "Its runs, timed or not, include those on the perfect crystal, and any on an element, but not those behind its hull of competing phases."]}}